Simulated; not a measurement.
{"formula": "SrLaInO4", "space_group": "Pca2_1", "property": "elastic stiffness", "method": {"name": "r²SCAN, from the stresses under strains of about 1% with the atoms relaxed, at 0 K", "program": "dft", "known_error": "In our tests of r²SCAN on semiconductors and insulators without moments, the bulk modulus was typically 6% from the measured one (167 crystals), and the shear modulus 4%, mostly too high (57)."}, "notes": ["The constants are the independent ones, in Voigt's notation, with x along a and y in the plane of a and b.", "The first three moduli are a polycrystal's, as Hill's means of Reuss's and Voigt's bounds, and they give the sound speeds and the Debye temperature. The hydrostatic bulk modulus is a single crystal's, in the limit of zero pressure. The minimum conductivity is Cahill's estimate of what vibrations alone would carry in the same solid fully disordered, at high temperature, and isn't the crystal's.", "An elastically stable crystal can still have unstable vibrations.", "The remaining notes are on the crystal's structure and ground state.", "The gap in r²SCAN is typically 20 to 30% too narrow, by our tests."], "values": {"bulk_modulus_GPa": 119, "shear_modulus_GPa": 46.1, "young_modulus_GPa": 123, "poisson_ratio": 0.33, "elastically_stable": true, "elastic_constants_GPa": {"C11": 189, "C12": 92.1, "C13": 107, "C22": 150, "C23": 89.6, "C33": 167, "C44": 47.6, "C55": 59.3, "C66": 57.2}, "density_g_per_cm3": 6.15, "hydrostatic_bulk_modulus_GPa": 118, "bulk_modulus_bounds_GPa": [118, 120], "shear_modulus_bounds_GPa": [44.9, 47.3], "universal_anisotropy_index": 0.29, "bulk_over_shear_modulus": 2.58, "young_moduli_along_x_y_z_GPa": [109, 91.6, 93.2], "linear_compressibilities_along_x_y_z_per_TPa": [1.85, 3.93, 2.7], "longitudinal_sound_speed_km_per_s": 5.42, "transverse_sound_speed_km_per_s": 2.74, "mean_sound_speed_km_per_s": 3.07, "debye_temperature_K": 365, "minimum_lattice_thermal_conductivity_W_per_m_K": 0.97}, "structure": {"cell": {"a": 12.557, "b": 5.945, "c": 5.86}, "sites": [["Sr", "4a", 0.1477, 0.2067, 0], ["La", "4a", 0.146, 0.6932, 0.4808], ["In", "4a", 0.0005, 0.2461, 0.4895], ["O", "4a", 0.0281, 0.46, 0.7804], ["O", "4a", 0.0324, 0.9511, 0.69], ["O", "4a", 0.1696, 0.3008, 0.4138], ["O", "4a", 0.1744, 0.7756, 0.0823]], "relaxed_in": "r²SCAN", "starting_structure": "a calculated one from the Materials Project"}, "ground_state": {"method": "r²SCAN", "program": "dft", "energy_above_hull_meV_per_atom": 35, "magnetic_order": "none"}, "run_times": {"this_property": ["r²SCAN relaxation in a fixed cell for the elastic constants, 3 runs (28 atoms, 48 k-points): from 85 s to 2.2 min (both of those: 5 steps) on 4 vCPUs, summing to 5.7 min.", "r²SCAN relaxation in a fixed cell for the elastic constants, 4 runs (28 atoms, 48 k-points): from 4 s (5 steps) to 5 s (6 steps) on one H100 GPU, summing to 19 s.", "Together these used 23 vCPU-minutes and 19 s of an H100."]}}